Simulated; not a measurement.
{"formula": "Ge(SeO3)2", "space_group": "P2_1/c", "property": "point defect", "of": {"defect": "S on O's site", "site": ["O", "4e", 0.2882, 0.7128, 0.5872]}, "method": {"name": "HSE06 supercell at one k-point, with the atoms held where r²SCAN left them after a search in PBEsol, and corrected for its size", "program": "VASP 6.6.1, with our DFT code for the band gap and the permittivities, and pydefect 0.10.1 for the correction", "known_error": "This sort of defect wasn't checked systematically, but donors' levels deeper than 0.1 eV were 0.3 eV from measured ones on average, and anion vacancies' 0.5 eV."}, "notes": ["No charge more positive than +4 was calculated, though it may reach one, so a level may be missing. An electron that might trap itself beside it wasn't sought. Only the nearest neighbours are listed, so longer bonds may be left out.", "The remaining notes are on the crystal's structure and ground state.", "The gap in r²SCAN is typically 20 to 30% too narrow, by our tests."], "caution": "Some of these results are doubtful; see the notes after them.", "structure": {"cell": {"a": 5.067, "b": 6.879, "c": 8.83, "beta": 124.1}, "sites": [["Ge", "2a", 0, 0, 0], ["Se", "4e", 0.3106, 0.1727, 0.7964], ["O", "4e", 0.1951, 0.0891, 0.242], ["O", "4e", 0.2882, 0.7128, 0.5872], ["O", "4e", 0.2839, 0.1604, 0.9828]], "relaxed_in": "r²SCAN", "starting_structure": "a calculated one from the Materials Project"}, "values": {"host_band_gap_eV": 5.83, "stable_charges": null, "transition_levels": [{"charges": "+4/0", "above_valence_band_eV": 1.37, "below_conduction_band_eV": 4.45}, {"charges": "0/-2", "above_valence_band_eV": null, "below_conduction_band_eV": null}]}, "ground_state": {"method": "r²SCAN", "program": "our DFT code", "energy_above_hull_meV_per_atom": 0, "magnetic_order": "none"}, "notes_on_the_results": {"notes": ["Charges from +4 to −2 were calculated, in a supercell of 72 atoms whose images lie 10.1 Å apart. There, at one mean-value k-point, away from Γ, VASP relaxed 27 defect structures with PBEsol, and then, with r²SCAN, the best at each charge that the defect held. A relaxation stops, often at its first step in the second functional, once it is predicted to gain under 4 meV more in the first or 8 meV in the second, and that gain is counted. One that runs out of steps may have up to 50 meV left. The size correction (after Kumagai and Oba) uses a static permittivity of 6.4 to 8.9 by axis. Of three sites it is on the one that is lowest at a charge of 0, by 0.03 and 0.21 eV in PBEsol. Its other charges were started only there, and on another site its levels may differ.", "VASP then ran HSE06 on seven of the defect's structures and on the perfect cell, with the atoms held. Those are the states that were stable in r²SCAN or might become so, and the hybrid hasn't tested any other charge. The valence-band top is the perfect cell's highest level, moved by r²SCAN's step from its k-point to the true top, and the gap of 5.8 eV is HSE06's by our DFT code.", "The study in r²SCAN has these doubts. At a charge of −2, but for the move of the conduction-band bottom to HSE06's, electrons are bound hardly more deeply than in the perfect crystal, if at all, and may lie on the host. So that charge isn't counted. Whether a charge more negative than 0 is stable isn't known, since that turns on an energy that this method can't give. The hybrid ran only on its structures, so a level beside a charge of −2 isn't settled here either.", "As the Fermi level rises through the gap, the defect's charge seems to go from +4 to 0, then −2. (+4/0) lies 1.37 eV above the valence-band top and 4.45 eV below the conduction-band bottom. It takes more than one electron at once (negative U), and there the charge +3 lies 0.78 eV higher, +2 lies 0.42 eV higher and +1 lies 0.32 eV higher. (0/−2) isn't settled, and came out 4.74 eV above the valence-band top and 1.08 eV below the conduction-band bottom. It takes more than one electron at once (negative U), and there the charge −1 lies 0.36 eV higher.", "Counting from the valence-band top, the study from r²SCAN's energies, in the same gap, has (+4/0) at 1.34 eV; (0/−2) at 4.63 eV. Not all of that study's levels are settled.", "At a charge of 0, it has 1 Se at 2.15 Å and 1 Ge at 2.30 Å, where O had 1 Se at 1.71 Å and 1 Ge at 1.90 Å, and lies 0.5 Å off the site. At a charge of −2, it has 1 Se at 2.20 Å and 1 Ge at 2.27 Å, where O had 1 Se at 1.71 Å and 1 Ge at 1.90 Å, and lies 0.6 Å off the site, and one Se atom has moved 1.3 Å off its site. At a charge of +4, it has 2 O at 1.53 Å, where O had 1 Se at 1.71 Å and 1 Ge at 1.90 Å (of which 1 Ge is now 3.39 Å away and 1 Se is now 2.45 Å away), and lies 1.2 Å off the site, and 2 Se atoms have moved 0.9 to 1.1 Å off their sites.", "At a charge of +4, HSE06 leaves a force of 0.9 eV/Å, net of any in the perfect cell, on an atom, so that state might gain up to some tenths of an eV by relaxing.", "At a charge of −2 at least one starting structure didn't settle, or rearranged the whole cell, and is left out.", "HSE06 often makes so wide a gap too narrow, by a few tenths of an eV or, in the widest, by over 2 eV, so levels may lie further from one edge or both than is given, and one just inside the true gap may be missed."]}, "run_times": {"this_property": ["Our DFT code, r²SCAN single point (18 atoms, 40 k-points): 8 s on 4 vCPUs (AMD EPYC).", "Our DFT code, HSE06 single point with band energies (18 atoms, 24 k-points, bands at 5 k-points): 74 s on 16 vCPUs (AMD EPYC).", "Our DFT code, r²SCAN single point with band energies (18 atoms, 72 k-points, bands at 4 k-points): 12 s on 4 vCPUs (AMD EPYC).", "Our DFT code, r²SCAN DFPT Γ-point phonons, permittivity and Born charges with their ground state (18 atoms, 40 k-points, further k-points of its own for the field's response): 30 s on 16 vCPUs (AMD EPYC).", "pydefect, finite-size charge corrections, 32 runs: 2 to 3 s each on 4 vCPUs (AMD EPYC), summing to 87 s.", "Its runs, timed or not, include those on the perfect crystal, and the semilocal search for the defect's structures."]}}